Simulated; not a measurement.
{"formula": "MgNi4O8", "space_group": "R-3m", "property": "electric field gradients and quadrupole couplings", "method": {"name": "r²SCAN+U (U = 2.4 eV on Ni)", "program": "our DFT code", "known_error": "In our tests on 74 crystals, none a known magnet or with a U, 83 quadrupole couplings lay typically 10% from the measured ones, but small ones can be far off, and in four salts with nearly degenerate d orbitals Fe's Mössbauer splittings were mostly 1.6 to 3 times too large."}, "notes": ["The gradients are for atoms at rest. Vzz is the tensor's principal value of largest size. A coupling is the size of eQVzz/h, for the isotope's tabulated quadrupole moment Q (Stone, IAEA, INDC(NDS)-0833, 2021). A site's number counts its element's sites in the structure's order.", "The gradients are those of the magnetic state, whose order, uneven filling of the orbitals or slight distortion can give a site a gradient or an asymmetry that the structure's symmetry forbids. Where it makes a site's atoms differ, the largest is given. An NQR line leaves out the hyperfine field of that order, which would split it.", "The remaining notes are on the crystal's structure and ground state.", "In our tests on oxides of divalent Mn or Ni, the gap in r²SCAN with a U was mostly too narrow, by up to 1.8 eV.", "r²SCAN+U can choose the wrong magnetic order, or give one to a crystal that really has none."], "caution": "Some of these results are doubtful; see the notes after them.", "values": {"sites": {"Mg": {"Vzz_1e21_V_per_m2": -1.43, "asymmetry": 0.0, "Vzz_axis": "along c", "isotope": "25Mg", "quadrupole_coupling_size_MHz": 6.86, "highest_NQR_line_MHz": 2.06}, "Ni1": {"Vzz_1e21_V_per_m2": 0.83, "asymmetry": 0.03, "isotope": "61Ni", "quadrupole_coupling_size_MHz": 3.26, "highest_NQR_line_MHz": 1.63}, "Ni2": {"Vzz_1e21_V_per_m2": 3.08, "asymmetry": 0.14, "isotope": "61Ni", "quadrupole_coupling_size_MHz": 12.1, "highest_NQR_line_MHz": 6.06}, "O1": {"Vzz_1e21_V_per_m2": -4.63, "asymmetry": 0.0, "isotope": "17O", "quadrupole_coupling_size_MHz": 2.86, "highest_NQR_line_MHz": 0.859}, "O2": {"Vzz_1e21_V_per_m2": -9.1, "asymmetry": 0.45, "isotope": "17O", "quadrupole_coupling_size_MHz": 5.63, "highest_NQR_line_MHz": 1.63}}}, "structure": {"cell": {"a": 5.65, "c": 14.648}, "sites": [["Mg", "3a", 0, 0, 0], ["Ni", "3b", 0, 0, 0.5], ["Ni", "9d", 0.5, 0, 0.5], ["O", "6c", 0, 0, 0.2312], ["O", "18h", 0.154, 0.846, 0.098]], "relaxed_in": "r²SCAN+U (U = 2.4 eV on Ni)", "starting_structure": "a calculated one from the Materials Project"}, "ground_state": {"method": "r²SCAN+U", "program": "our DFT code", "energy_above_hull_meV_per_atom": 55, "magnetic_order": "antiferromagnetic"}, "notes_on_the_results": {"notes": ["The gradient at Ni1 and Ni2 is less sure than the known error says. In our repeats of gradients over 0.3 × 10²¹ V/m² that passed our other checks, our DFT code's and VASP's sizes differed by over a quarter at 17 of 48 sites of Ni and 12 of 44 of Ir, against 4% of all others."]}, "run_times": {"this_property": ["Our DFT code, r²SCAN+U single point with electric field gradients (26 atoms, 216 k-points, spin-polarised): 63 s on 16 vCPUs (AMD EPYC)."]}}